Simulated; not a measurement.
{"formula": "EuB6", "space_group": "Pm-3m", "property": "orbital make-up of the electronic states", "method": {"name": "r²SCAN, with Löwdin's projections of the states", "program": "our DFT code", "known_error": "In our tests on 61 crystals, our DFT code and VASP agreed within 0.05 eV on a centre and 1 point on a share nine times in ten, but another choice of orbitals often changes a share by 10 to 60% of itself, and typically moves a centre by 0.1 eV, or by 0.3 for an early metal's d and 0.7 for a metal's p."}, "notes": ["Our DFT code projects the states on free atoms' orbitals, made orthogonal by Löwdin's method, and our own script averages over energy, so counts and shares are approximate.", "A shell's centre is the mean energy of the middle 80% of its filled states, over all its element's atoms, and its marks are the means around their 10% and 90% points. Its count includes its share of the bonds, so a formally empty shell has one too.", "Energies are from the Fermi level, and states are counted down to −12 eV, or −17 for Eu 5d and B 2p. A shell may have gaps between its marks, so its centre is a mean and needn't be a level. Weight in a distant band can pull a mark far out, and the centre too.", "Densities of states are of both spins, and are converged to about 5%, except beside narrow peaks and in dips. Those at the Fermi level are averaged over about 0.1 eV, so beside a steep edge they take in its tail.", "The rest of the states lies in shells that aren't named, such as most elements' outer s, or in no orbital, as between the atoms. Most metals' empty p shells aren't projected on, so their neighbours' counts and shares take in part of that weight.", "The d shell of Eu is wide enough to take in part of the neighbours' states, so its weight in the filled states and at the Fermi level can be too high.", "These states are calculated without spin–orbit coupling, which would split Eu 4f.", "The remaining notes are on the crystal's structure and ground state.", "r²SCAN puts Eu's filled 4f levels too high, which narrows the gap of a compound of divalent Eu or closes it, and its volume can be 5% too small. It also binds trivalent Eu too weakly, by about 0.6 eV for each Eu atom beyond its usual error, in our test against measurement.", "r²SCAN can choose the wrong magnetic order in a metal."], "caution": "The crystal's structure or ground state is in some doubt; see the notes after the results.", "values": {"filled_shells": {"Eu 5d": {"electrons_per_atom": 1.2, "centre_eV": -5.24, "lower_mark_eV": -10.9, "upper_mark_eV": -1.4}, "Eu 4f": {"electrons_per_atom": 6.8, "centre_eV": -0.28, "lower_mark_eV": -0.4, "upper_mark_eV": -0.1}, "B 2p": {"electrons_per_atom": 2.4, "centre_eV": -4.97, "lower_mark_eV": -11.1, "upper_mark_eV": -2.0}}, "states_at_the_fermi_level_per_eV_per_atom": 0.27, "mean_states_per_eV_per_atom_in_ranges_from_the_fermi_level": {"−1.5 to 0 eV": 0.71, "−0.3 to 0 eV": 2.05, "0 to 0.3 eV": 0.092, "0 to 1.5 eV": 0.08}, "shares_at_the_fermi_level_percent": {"Eu 4f": 85, "B 2p": 11, "Eu 5d": 3, "the rest": 1}, "states_at_the_fermi_level_per_eV_per_atom_of_its_element": {"Eu 5d": 0.052, "Eu 4f": 1.61, "B 2p": 0.036}}, "structure": {"cell": {"a": 4.153}, "sites": [["Eu", "1a", 0, 0, 0], ["B", "6f", 0.2016, 0.5, 0.5]], "relaxed_in": "r²SCAN", "starting_structure": "a measured one from the Crystallography Open Database"}, "ground_state": {"method": "r²SCAN", "program": "our DFT code", "energy_above_hull_meV_per_atom": 0, "magnetic_order": "antiferromagnetic", "kind_of_order_is_decided_in_this_method": false}, "notes_on_the_results": {"notes": ["Within 1.5 eV of the Fermi level the density of states, per eV and atom and averaged over about 0.1 eV, is highest (3.56) at −0.30 eV. It stays above half of that from −0.38 to −0.18 eV. Within 1.5 eV of the Fermi level it is lowest (0.038) at −0.80 eV.", "The remaining notes are on the crystal's structure and ground state.", "The magnetic order is undecided, since the lowest states are too close to rank with confidence."]}, "run_times": {"this_property": ["Our DFT code, r²SCAN single point with density of states (28 atoms, 243 k-points, 1,024-point k-mesh for the density of states, spin-polarised): 73 s on 16 vCPUs (AMD EPYC)."]}}